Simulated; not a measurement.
{"film": "borosilicate glass with four B to 15 Si", "guest": "Y", "method": "Plane-wave PAW DFT in our DFT code, at Γ, in fixed periodic cells with one added atom of the guest. Many starts were proposed by a learned potential, and r²SCAN found every structure here, with a cutoff of 330 eV, coarse grids and a held total spin. Energies are single points at those structures, with a free spin and the program's search for lower electronic states, in r²SCAN, r²SCAN+rVV10 and PBEsol at 570 eV, and in HSE06 and DD-PBE0 at 510 eV. (The cutoffs are smooth, and the program's warnings quote their upper ends, 10% higher.) Another method may prefer another site, spin or path than r²SCAN's. DD-PBE0 is PBE0 with 1/ε∞ of exact exchange, here 0.47. A full shell with a wide gap was tested for a magnetic state only in r²SCAN. There is no spin–orbit coupling, and no thermal or zero-point term. A cell's highest filled and lowest empty Kohn–Sham levels are given where they lie at the guest, shifted for its images, which can put them outside the gap.", "cells": "The film is modelled by 5 periodic cells, with no surface, which were chosen from 12 for a low energy and a wide gap. Each was built from chosen groups, with no dangling bond, by Wooten, Winer and Weaire's bond switching on our own rough springs, at a chosen 2.12 g/cm³, so its chemistry is assumed, and a deposited film has more defects. The learned potential PET-MAD-S 1.6 then relaxed each, with or without a brief anneal, and kept whichever of 40 or more local disturbances lowered it, and r²SCAN+rVV10 relaxed it to zero stress. This record uses 2 of them.", "check_against_measurements": "We found no measured energy of solution or charge level to check these against. Ten ions' bonds in silica, two silicate glasses and As₂Se₃ were a mean of 3.7% from those in X-ray absorption, and mostly too long, which missed our mark of 3%. The measured ions have compensating charges nearby, which these lack, and six are in a glass of another composition.", "known_errors": "Cells scatter by a median 0.14 eV, and in 10 trials another seed's first search moved the stablest energy by a mean of 0.15 eV (each about 6% of a typical one), and at worst by 0.65 eV. In cells four times as large, 9 energies at charge +1 moved by a mean of 0.02 eV (about 1%), 16 at +2 by 0.10 eV (2%), and 10 at higher charges by 0.25 eV (5%), and at worst by 0.53 eV. About a tenth of charged sites have a potential that is centred away from the guest, and can be further off. VASP's r²SCAN, at the same structures, differed from 21 energies of solution by a mean of 0.04 eV (1.5%). A search twice as hard found a site over 0.1 eV lower for 16 of 81 charges, and ended that much higher for 3. Real films have rarer and deeper sites, and other defects, than a few small cells do, and their density may differ.", "film_alone": {"atoms_in_a_cell": {"Si": 30, "B": 8, "O": 72}, "density_g_per_cm3": 2.11, "r²SCAN_permittivity_at_Γ_as_a_median_of_three_cells": {"static": 3.62, "optical": 2.11}, "gap_at_Γ_eV": {"r²SCAN": 6.36, "r²SCAN+rVV10": 6.22, "PBEsol": 5.68, "HSE06": 7.48, "DD-PBE0": 10.54}}, "definitions": "An energy of solution is that of moving one atom from its own crystal (hcp Y, relaxed in each semilocal method on a dense mesh), or from the vacuum, to the lowest site found in a cell. Any electrons go to or from the middle of that method's gap. A real contact sets another Fermi level, and each eV higher adds the charge × 1 eV, so a negative energy needn't mean that the metal dissolves. A charge is the whole cell's, and needn't be the guest's oxidation state. Its images are corrected by Kumagai and Oba's scheme. Charges from 0 to +3 were tried. A learned potential relaxed over 100 starts in a cell, in its voids and its bonds, and at each charge r²SCAN relaxed the lowest few and some others. The guest replaces no atom, so a slow reaction with the film could end lower. A charge has values only if r²SCAN leaves no loose electron, hole or spin in the film in at least half of the cells, though the film's own bonds may take up or give a pair of electrons. A level under 0 or over the gap lies in a band. Two of the film's atoms count as bonded up to 0.33 Å over their covalent radii's sum, unless both are Si, Ge, B or P and they share two or more N, O or C neighbours. A bond is listed as broken or made only if their distance also changes by over 0.5 Å, and a metal's contacts with metals, Si or Ge aren't listed.", "stablest_charge_at_mid-gap": {"r²SCAN": "+1", "r²SCAN+rVV10": "+1", "PBEsol": "+1", "HSE06": "+1", "DD-PBE0": "+1"}, "its_mean_energy_of_solution_eV": {"from_its_crystal": {"r²SCAN": -0.97, "r²SCAN+rVV10": -1.14, "PBEsol": -0.73}, "from_the_free_atom": {"r²SCAN": -5.08, "r²SCAN+rVV10": -5.47, "PBEsol": -5.34, "HSE06": -5.04, "DD-PBE0": -5.37}}, "references'_moments_μB": {"the_free_atom": 1.0, "an_atom_of_its_crystal": {"r²SCAN": 0.7, "r²SCAN+rVV10": 0.6, "PBEsol": 0.0}}, "mean_charge_levels_over_the_valence_edge_eV": {"r²SCAN": {"+3/+1": 2.06, "+1/0": 4.42}, "r²SCAN+rVV10": {"+3/+1": 2.08, "+1/0": 4.39}, "PBEsol": {"+3/+1": 1.82, "+1/0": 4.11}, "HSE06": {"+3/+1": 2.95, "+1/0": 5.41}, "DD-PBE0": {"+3/+1": 4.96, "+1/0": 7.37}}, "methods_agree_on": {"the_stablest_charge": true, "the_sign_from_its_crystal": true, "the_sign_from_the_free_atom": true}, "by_charge": {"0": {"mean_from_its_crystal_eV": {"r²SCAN": 0.27, "r²SCAN+rVV10": 0.14, "PBEsol": 0.54}, "mean_from_the_free_atom_eV": {"r²SCAN": -3.84, "r²SCAN+rVV10": -4.19, "PBEsol": -4.07, "HSE06": -3.37, "DD-PBE0": -3.27}, "r²SCAN_lowest_sites": {"cell 1": {"from_its_crystal_eV": 0.31, "film's_bonds_changed": {"broken": {"Si–O": 1, "B–O": 1}, "made": {"Si–B": 1}}, "neighbours_Å": "O 2.08, O 2.10, O 2.37, O 2.47, O 2.73", "guest's_Bader_charge_e": 2.21, "cell's_moment_μB": 1.0, "guest's_Hirshfeld_moment_μB": 0.23, "atoms_within_3.6_Å_of_the_guest_xyz": "O -0.81 1.19 1.50; O 1.27 1.38 -0.94; O -1.84 -0.92 -1.17; O 2.07 -0.90 1.00; O 1.04 -2.51 -0.25; B -1.84 -2.02 -0.07; B -1.21 2.44 1.30; B 2.12 -2.20 0.50; O -1.53 2.82 -0.01"}, "cell 2": {"from_its_crystal_eV": 0.23, "film's_bonds_changed": {"broken": {"Si–O": 1, "B–O": 2}, "made": {"Si–B": 1, "B–O": 1}}, "neighbours_Å": "O 2.08, O 2.09, O 2.29, O 2.47, O 2.51, O 2.85", "guest's_Bader_charge_e": 2.21, "cell's_moment_μB": 1.0, "guest's_Hirshfeld_moment_μB": 0.19, "atoms_within_3.6_Å_of_the_guest_xyz": "O -2.00 -0.03 0.55; O 0.96 -0.68 1.72; O 1.68 1.51 -0.37; O 1.62 -1.37 -1.27; O 0.12 2.15 1.30; B 0.64 2.50 0.00; O -0.16 -0.49 -2.80; Si -2.60 -1.26 1.37; O -1.53 -2.46 1.43; Si 2.51 -0.89 1.96; Si 1.39 -1.06 -2.87; B 2.89 -1.67 -0.73; O 3.15 -1.53 0.57; B 3.03 1.80 -0.59"}}}, "+1": {"mean_from_its_crystal_eV": {"r²SCAN": -0.97, "r²SCAN+rVV10": -1.14, "PBEsol": -0.73}, "mean_from_the_free_atom_eV": {"r²SCAN": -5.08, "r²SCAN+rVV10": -5.47, "PBEsol": -5.34, "HSE06": -5.04, "DD-PBE0": -5.37}, "r²SCAN_lowest_sites": {"cell 1": {"from_its_crystal_eV": -1.09, "charge_correction_in_that_eV": 0.54, "film's_bonds_changed": {"broken": {"Si–O": 1, "B–O": 1}, "made": {"Si–B": 1}}, "neighbours_Å": "O 2.02, O 2.05, O 2.43, O 2.57, O 2.65", "guest's_Bader_charge_e": 2.28, "cell's_moment_μB": 0, "lowest_empty_level": {"over_the_film's_valence_edge_eV": 4.94, "share_on_the_guest": 0.32}, "atoms_within_3.6_Å_of_the_guest_xyz": "O 1.18 1.41 -0.85; O -0.93 1.05 1.49; O 1.97 -0.99 1.02; O -2.06 -1.13 -1.03; O 0.61 -2.57 0.11; B -1.32 2.33 1.34; B 1.87 -2.32 0.61; O -1.60 2.75 0.04; B -2.29 -2.29 -0.21; O 2.35 1.22 2.28; Si 1.66 2.57 -1.84"}, "cell 2": {"from_its_crystal_eV": -0.85, "charge_correction_in_that_eV": 0.49, "film's_bonds_changed": {"broken": {"Si–O": 1, "B–O": 2}, "made": {"Si–B": 1, "B–O": 1}}, "neighbours_Å": "O 2.07, O 2.09, O 2.43, O 2.43, O 2.58, O 2.59, O 2.74", "guest's_Bader_charge_e": 2.28, "cell's_moment_μB": 0, "atoms_within_3.6_Å_of_the_guest_xyz": "O 0.92 -0.10 1.85; O -2.04 0.44 -0.02; O 1.27 -0.94 -1.84; O 1.42 1.85 -0.69; O -0.23 2.46 0.74; O -1.58 -1.86 0.87; O 2.55 -0.99 0.11; B 0.62 2.90 -0.22; Si -2.80 -0.74 0.72; Si 2.46 -0.44 1.69; B 2.50 -1.26 -1.22; O -0.39 0.00 -3.51; O 0.35 -3.37 1.04"}}}, "+2": {"mean_from_its_crystal_eV": {"r²SCAN": 0.3, "r²SCAN+rVV10": 0.04, "PBEsol": 0.66}, "mean_from_the_free_atom_eV": {"r²SCAN": -3.81, "r²SCAN+rVV10": -4.3, "PBEsol": -3.95, "HSE06": -4.02, "DD-PBE0": -4.89}, "r²SCAN_lowest_sites": {"cell 1": {"from_its_crystal_eV": 0.49, "charge_correction_in_that_eV": 1.86, "film's_bonds_changed": "none", "neighbours_Å": "O 2.38, O 2.42, O 2.47, O 2.49, O 2.51, O 2.64", "guest's_Bader_charge_e": 1.77, "cell's_moment_μB": 1.0, "guest's_Hirshfeld_moment_μB": 0.68, "highest_filled_level": {"over_the_film's_valence_edge_eV": 2.06, "share_on_the_guest": 0.62}, "lowest_empty_level": {"over_the_film's_valence_edge_eV": 3.66, "share_on_the_guest": 0.66}, "atoms_within_3.6_Å_of_the_guest_xyz": "O 1.50 1.68 -0.75; O 0.50 -1.83 -1.49; O 0.23 -2.36 0.69; O -1.93 -0.15 1.56; O -0.46 0.21 -2.46; O -1.12 2.13 1.08; B 0.81 -2.77 -0.51; B 2.73 1.50 -0.02; Si -2.57 1.36 1.26; Si -0.38 -1.39 -2.83; O 2.63 1.59 1.33; O -0.55 2.71 -1.97; Si 0.84 3.13 -1.31; Si -1.22 1.61 -2.94"}, "cell 2": {"from_its_crystal_eV": 0.12, "charge_correction_in_that_eV": 1.81, "film's_bonds_changed": "none", "neighbours_Å": "O 2.38, O 2.39, O 2.39, O 2.48, O 2.50, O 3.05", "guest's_Bader_charge_e": 1.77, "cell's_moment_μB": 1.0, "guest's_Hirshfeld_moment_μB": 0.72, "highest_filled_level": {"over_the_film's_valence_edge_eV": 2.33, "share_on_the_guest": 0.66}, "lowest_empty_level": {"over_the_film's_valence_edge_eV": 4.03, "share_on_the_guest": 0.68}, "atoms_within_3.6_Å_of_the_guest_xyz": "O 0.59 -2.17 0.79; O -1.60 1.00 1.46; O -1.99 1.07 -0.79; O 0.83 -0.27 2.32; O -0.11 -1.97 -1.54; B -2.52 1.29 0.47; O 1.36 -0.63 -2.65; Si -0.18 -3.09 -0.34; Si 1.23 -1.89 2.27; B 0.73 -1.85 -2.65; O -2.43 -1.97 1.72"}}}, "+3": {"mean_from_its_crystal_eV": {"r²SCAN": 1.27, "r²SCAN+rVV10": 0.93, "PBEsol": 1.31}, "mean_from_the_free_atom_eV": {"r²SCAN": -2.84, "r²SCAN+rVV10": -3.4, "PBEsol": -3.3, "HSE06": -3.45, "DD-PBE0": -4.75}, "r²SCAN_lowest_sites": {"cell 1": {"from_its_crystal_eV": 1.55, "charge_correction_in_that_eV": 3.97, "film's_bonds_changed": "none", "neighbours_Å": "O 2.27, O 2.30, O 2.34, O 2.35, O 2.35, O 2.36, O 2.43, O 2.52", "guest's_Bader_charge_e": 2.29, "cell's_moment_μB": 0, "lowest_empty_level": {"over_the_film's_valence_edge_eV": 2.64, "share_on_the_guest": 0.56}, "atoms_within_3.6_Å_of_the_guest_xyz": "O -0.03 -0.08 -2.27; O 1.40 1.42 1.15; O 1.99 0.64 -1.06; O 0.95 -2.10 -0.43; O -1.07 1.45 1.50; O -0.91 -1.99 0.88; O -2.09 -0.79 -0.96; O -1.31 2.03 -0.72; B 0.01 -2.87 0.27; B -1.86 2.13 0.54; Si 1.62 -0.06 -2.51; Si 0.30 1.90 2.30; Si -1.66 -0.39 -2.53; Si -2.50 -1.81 0.31; Si 2.50 1.84 -0.03; B 1.80 -2.54 -1.51; O 2.10 -1.59 -2.43"}, "cell 2": {"from_its_crystal_eV": 1.0, "charge_correction_in_that_eV": 3.85, "film's_bonds_changed": "none", "neighbours_Å": "O 2.26, O 2.33, O 2.34, O 2.40, O 2.45, O 2.47, O 2.49, O 2.53, O 2.68", "guest's_Bader_charge_e": 2.3, "cell's_moment_μB": 0, "lowest_empty_level": {"over_the_film's_valence_edge_eV": 2.79, "share_on_the_guest": 0.61}, "atoms_within_3.6_Å_of_the_guest_xyz": "O 0.93 -0.95 1.82; O -1.12 2.03 -0.18; O -1.30 -1.60 1.11; O -0.13 1.22 -2.06; O 0.26 -1.90 -1.52; O 1.84 1.23 1.10; O -2.00 -0.91 -1.17; O 1.94 -0.09 -1.62; O -1.29 1.15 2.05; B -1.18 1.99 -1.56; Si 1.51 1.39 -2.22; Si -0.42 -1.65 2.50; Si 2.19 0.06 2.23; Si -2.70 -1.58 0.22; Si -1.23 -1.88 -2.30; Si 1.75 -1.62 -2.22; Si -1.75 2.54 1.29; O 1.94 2.49 -1.17"}}}}, "doubts": ["Some of these results are doubtful; see the notes after them."], "notes_on_the_results": {"doubts": ["At charge 0 in cell 1, in r²SCAN, r²SCAN+rVV10, PBEsol and HSE06, an electron lies in the film, away from the guest."]}, "run_times": ["the guest's starting places, by geometry alone, 2 runs: 9 to 17 s each on 4 vCPUs (AMD EPYC 9755).", "relaxations with a learned potential, and not DFT, 16 runs (111 atoms): 7 to 27 s each on one shared H100.", "relaxations at each charge, in r²SCAN at the searches' cutoff, in our DFT code, 2 runs (111 atoms): 147 to 179 s each on one H100.", "single points in r²SCAN, then r²SCAN+rVV10, then PBEsol, with the search for lower states, in our DFT code, 10 runs (110 to 111 atoms): 58 to 237 s each on 8 vCPUs (AMD EPYC, AMD EPYC 9755).", "single points in HSE06, then DD-PBE0, with the search for lower states, in our DFT code, 2 runs (110 atoms): 16 to 19 s each on one H200.", "single points in HSE06, then DD-PBE0, with the search for lower states, in our DFT code, 8 runs (111 atoms): 19 to 41 s each on one H100.", "relaxations of the film with the guest taken out, in r²SCAN at the searches' cutoff, in our DFT code, 2 runs (110 atoms): 502 to 816 s each on 4 vCPUs (AMD EPYC 9755).", "single points in r²SCAN, with the search for lower states, in our DFT code (110 atoms): 146 s on 8 vCPUs (AMD EPYC 9755).", "the free atom in r²SCAN, in our DFT code (1 atoms): 145 s on 8 vCPUs (AMD EPYC).", "the free atom in r²SCAN+rVV10, in our DFT code (1 atoms): 207 s on 8 vCPUs (AMD EPYC).", "the free atom in PBEsol, in our DFT code (1 atoms): 84 s on 8 vCPUs (AMD EPYC).", "the free atom in HSE06, in our DFT code (1 atoms): 171 s on 8 vCPUs (AMD EPYC).", "the free atom in DD-PBE0, in our DFT code (1 atoms): 544 s on 8 vCPUs (AMD EPYC).", "the guest's own crystal, relaxed in r²SCAN, in our DFT code (2 atoms): 64 s on 8 vCPUs (AMD EPYC).", "the guest's own crystal, relaxed in r²SCAN+rVV10, in our DFT code (2 atoms): 63 s on 8 vCPUs (AMD EPYC).", "the guest's own crystal, relaxed in PBEsol, in our DFT code (2 atoms): 26 s on 8 vCPUs (AMD EPYC)."]}